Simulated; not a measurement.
{"formula": "Al2AsP", "space_group": "I-42d", "property": "large polarons", "method": {"name": "r²SCAN, by Fröhlich's model and Feynman's solution of it, from the band masses, the Born charges and the vibrations at Γ", "program": "dft", "known_error": "In our tests on six simple semiconductors and halides, the electrons' coupling lay within 20% of the value that follows from measurements in five (listed by Devreese, arXiv:cond-mat/0004497) and was half of it in CuCl (whose measured phonon we took from memory), and holes, edges of d or f bands and compounds of Pb, Bi or Po weren't tested."}, "notes": ["Spin–orbit coupling is left out. Where an edge is made of the levels of As, other than s levels, it can change that carrier's mass severalfold, and the other values change with the mass.", "Masses are in electron masses, at the polar phonons' energy from each band edge, and α is the Fröhlich coupling. The model leaves out short-range forces, which can trap a carrier whatever its α.", "Here k is in the reciprocal vectors of the cell that is given.", "The remaining notes are on the crystal's structure and ground state.", "The gap in r²SCAN is typically 20 to 30% too narrow, by our tests."], "values": {"electron_frohlich_coupling": null, "electron_polaron_binding_meV": null, "electron_polaron_mass_m_e": null, "hole_frohlich_coupling": 0.383, "hole_polaron_binding_meV": 21, "hole_polaron_mass_m_e": 0.61, "mean_longitudinal_polar_phonon_meV": 56}, "structure": {"cell": {"a": 5.578, "c": 11.148}, "sites": [["Al", "8d", 0.2611, 0.25, 0.125], ["As", "4a", 0, 0, 0], ["P", "4b", 0, 0, 0.5]], "relaxed_in": "r²SCAN", "starting_structure": "a calculated one from the Alexandria database"}, "ground_state": {"method": "r²SCAN", "program": "dft", "energy_above_hull_meV_per_atom": 3, "magnetic_order": "none"}, "notes_on_the_results": {"notes": ["ε∞ is 7.77 and ε₀ is 9.87, and 1/ε∞ − 1/ε₀, as a mean over directions, is 0.0273. The longitudinal polar modes that screen most lie at about 54 meV.", "Electrons, at Γ: the conductivity mass is 0.33, and α uses ⟨√m⟩² = 0.35. Summed over the polar modes, α is 0.25, and with a mean phonon of 56 meV the length √(ħ/2mω) is 14.0 Å. The polaron is bound by 14.1 meV, and its mass is 0.35. By direction and band, the masses run from about 0.25 to 0.80 or more, so one mass stands for them only roughly. None of these numbers for the electrons counts as a value, since in r²SCAN another valley at the zone-boundary point k = (0, 0, 1), or a flat stretch of the band, lies within 0.05 eV of their edge, and the model leaves that out.", "Holes, at Γ: the conductivity mass is 0.57, and α uses ⟨√m⟩² = 0.80, over 3 bands. Summed over the polar modes, α is 0.38, and with a mean phonon of 56 meV the length √(ħ/2mω) is 9.2 Å. The polaron is bound by 21.5 meV, and its mass is 0.61. By direction and band, the masses run from about 0.14 to 4.2 or more, so one mass stands for them only roughly.", "Each band within 0.12 eV of an edge is calculated out to 0.4 Å⁻¹ from it, and interpolated smoothly between the calculated directions. The conductivity mass is from the carriers' mean squared speed in those bands, by Boltzmann's weights. Their kT is set to two fifths of the phonons' energy, so that a parabolic band's current would be carried at that energy.", "For the coupling and the range of masses, a band is taken as a parabola in each direction, which understates α and the polaron's mass where it flattens further out. Where it doesn't reach the phonons' energy, the parabola is fitted where it comes nearest to that, and is rough. In the coupling, a split-off band counts by its Boltzmann factor at 300 K, or is left out if it's over 0.04 eV away and flat in some direction. A polaron's mass is the conductivity mass times the factor that Feynman's whole solution gives for the ellipsoid that best fits its band."]}, "run_times": {"this_property": ["r²SCAN DFPT Γ-point phonons, permittivity and Born charges with their ground state (8 atoms, 5×5×5 k-mesh, 7×7×7 k-mesh for the density and further k-points of its own for the field's response): 31 s on 16 vCPUs (AMD EPYC).", "r²SCAN single point with band energies, 4 runs (8 atoms, 75 k-points): from 6 s (bands at 3 k-points) to 27 s (bands at 169 k-points) on 4 vCPUs, summing to 50 s.", "Together these used 12 vCPU-minutes."]}}